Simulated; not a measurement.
{"formula": "Rh5Ir", "space_group": "Amm2", "property": "relaxed structure and formation energy", "method": {"name": "r²SCAN", "program": "dft", "known_error": "On alloys and other crystals with few anions or none in our tests, it missed measured formation enthalpies by 0.05 eV per atom and volumes by 1.5% on average. Its competing phases and elements may have used any of our builds. Put on one zero, their energies agreed within 0.13 meV per atom in nine of ten, but about one magnetic run in fifty ended in another state."}, "notes": ["A learned potential took the relaxation's first steps, and DFT finished it. No distortion of lower symmetry was looked for, except any that an order of spins or orbitals brings, so the crystal may be unstable against one.", "The values with spin–orbit coupling rest on a further run, with no atom moved. All the others leave it out.", "The hull is built from a list of measured and predicted phases of these elements, in the same method. Most of those were relaxed by a learned potential and then loosely by DFT, which in a few left the potential's cell as it was.", "In our tests the cohesive energies of 22 transition metals missed by 0.4 eV per atom on average, and a compound carries its elements' errors in proportion.", "The states at the Fermi level are averaged over about 0.1 eV.", "A label such as Rh1 counts that element's sites, in the structure's order.", "The formation energy is relative to fcc Rh and fcc Ir."], "structure": {"cell": {"a": 4.362, "b": 2.707, "c": 14.065}, "sites": [["Rh", "2a", 0, 0, 0], ["Rh", "2a", 0, 0, 0.3326], ["Rh", "2a", 0, 0, 0.6651], ["Rh", "2b", 0.5, 0, 0.111], ["Rh", "2b", 0.5, 0, 0.4428], ["Ir", "2b", 0.5, 0, 0.777]], "relaxed_in": "r²SCAN", "before_relaxation": {"source": "a calculated one from the Alexandria database", "space_group": "Amm2", "cell": {"a": 4.425, "b": 2.717, "c": 14.219}, "sites": [["Rh", "2a", 0, 0, 0], ["Rh", "2a", 0, 0, 0.3324], ["Rh", "2a", 0, 0, 0.6653], ["Rh", "2b", 0.5, 0, 0.1108], ["Rh", "2b", 0.5, 0, 0.4423], ["Ir", "2b", 0.5, 0, 0.7767]]}}, "values": {"formation_energy_eV_per_atom": 0.039, "energy_above_hull_meV_per_atom": 54, "cohesive_energy_eV_per_atom": 5.68, "band_gap_eV": 0.0, "states_at_fermi_level_per_eV_per_atom": 1.49, "unenhanced_sommerfeld_coefficient_mJ_per_K2_per_mol_of_atoms": 3.52, "density_g_per_cm3": 14.13, "volume_Å3_per_atom": 13.84, "magnetic_order": "none", "formation_energy_with_spin_orbit_eV_per_atom": 0.032, "band_gap_with_spin_orbit_eV": 0.0, "states_at_fermi_level_with_spin_orbit_per_eV_per_atom": 1.48, "dimensions_of_bonding": 3, "is_polar": true, "nearest_neighbours_Å": {"Rh–Ir": 2.68, "Rh–Rh": 2.68}, "neighbours": {"Rh1": "12 Rh at 2.68 to 2.72 Å [anticuboctahedron]", "Rh2": "8 Rh (2 at 2.68, 2 at 2.71 and 4 at 2.72 Å) and 4 Ir at 2.68 Å [anticuboctahedron]", "Rh3": "10 Rh at 2.68 to 2.72 Å and 2 Ir at 2.69 Å [anticuboctahedron]", "Rh4": "10 Rh (6 at 2.68, 2 at 2.71 and 2 at 2.73 Å) and 2 Ir at 2.70 Å [anticuboctahedron]", "Rh5": "10 Rh at 2.68 to 2.73 Å and 2 Ir at 2.70 Å [anticuboctahedron]", "Ir": "10 Rh (4 at 2.68, 2 at 2.69 and 4 at 2.70 Å) and 2 Ir at 2.71 Å [anticuboctahedron]"}, "lowest_mixture_of_other_formulas": [{"formula": "Rh4Ir", "space_group": "I4/m", "share_of_atoms": 0.833, "formation_energy_eV_per_atom": -0.018, "structure_is_from": "Alexandria"}, {"formula": "Rh", "share_of_atoms": 0.167}], "energy_above_that_mixture_meV_per_atom": 54}, "notes_on_the_results": {"notes": ["Another structure of this formula, one from Alexandria in space group Cmmm, lies 50 meV per atom below the crystal. That structure has a formation energy of −0.011 eV per atom and 13.8 Å³ per atom, and is listed with 6 atoms in its primitive cell. On its own mesh of k-points, that structure's gap is zero in r²SCAN.", "No lower state came from starting with parallel or opposed spins. The first, coarse run had moments, which died in the relaxation."]}, "run_times": {"relaxation_and_ground_state": ["The learned potential PET-MAD, first guess at the structure, which DFT may not use (6 atoms): 12 s on 4 vCPUs (Intel Xeon).", "r²SCAN single point, 20 runs (6 atoms): from 16 s (360 k-points, light settings) to 61 s (360 k-points, spin-polarised, light settings) on 4 vCPUs (Intel Xeon), summing to 14 min.", "r²SCAN relaxation, 3 runs (6 atoms): from 17 s (1,080 k-points, 4 steps) to 24 s (450 k-points, spin-polarised, 5 steps) on 16 vCPUs (Intel Xeon), summing to 59 s.", "r²SCAN single point with band energies (6 atoms, 560 k-points, bands at 415 k-points): 9 s on 16 vCPUs (Intel Xeon).", "r²SCAN single point with density of states (6 atoms, 288 k-points, 2,304-point k-mesh for the density of states): 49 s on 4 vCPUs (Intel Xeon).", "r²SCAN+SOC single point with density of states (6 atoms, 288 k-points, 2,304-point k-mesh for the density of states): 37 s on 16 vCPUs (Intel Xeon).", "Together these used 86 vCPU-minutes."]}}